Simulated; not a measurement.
{"formula": "KNa2MnS4", "space_group": "I-42m", "property": "effective masses", "method": {"name": "r²SCAN+rVV10 without spin–orbit coupling or phonons, as the bare bands' conductivity masses, averaged over each edge's carriers at 300 K", "program": "The DFT code and BoltzTraP2 26.3.1", "known_error": "We have no test on magnets or on bands as narrow as its holes', whose masses depend strongly on the functional, and whose real carriers often hop as small polarons."}, "notes": ["A carrier's mass is the harmonic mean over directions.", "The distance to the next band is the least at one k-point, among the states within 0.1 eV of the edge.", "The moments are held in their order, which a real crystal may have lost at 300 K. Another order, even of nearly the same energy, can halve or double a heavy mass.", "The remaining notes are on the crystal's structure and ground state.", "Without a U, the gap in r²SCAN+rVV10 of a compound with moments on an open d shell can be several times too narrow.", "r²SCAN+rVV10 can choose the wrong magnetic order, or give one to a crystal that really has none."], "caution": "Some of these results are doubtful; see the notes after them.", "values": {"electron_mass_mₑ": 2.6, "electron_masses_by_direction_mₑ": {"in the ab plane": 2.2, "along c": 4.2}, "electron_density_of_states_mass_mₑ": 3.6, "effective_density_of_conduction_states_at_300_K_per_cm3": 1.7e+20, "distance_to_the_next_conduction_band_of_its_spin_eV": 0.08, "hole_mass_mₑ": 3.5, "hole_masses_by_direction_mₑ": {"in the ab plane": 4.4, "along c": 2.5}, "hole_density_of_states_mass_mₑ": 4.8, "effective_density_of_valence_states_at_300_K_per_cm3": 2.6e+20, "distance_to_the_next_valence_band_of_its_spin_eV": 0.07}, "structure": {"cell": {"a": 7.037, "c": 7.976}, "sites": [["K", "2a", 0, 0, 0], ["Na", "4d", 0, 0.5, 0.25], ["Mn", "2b", 0, 0, 0.5], ["S", "8i", 0.1759, 0.1759, 0.3527]], "relaxed_in": "r²SCAN+rVV10", "starting_structure": "a calculated one from the Alexandria database"}, "ground_state": {"method": "r²SCAN+rVV10", "program": "dft", "energy_above_hull_meV_per_atom": 127, "magnetic_order": "antiferromagnetic"}, "notes_on_the_results": {"notes": ["HSE06 puts a band edge in another valley, so the masses may differ from these.", "The magnetic cell is twice as large as the crystal's primitive cell. That folds the bands, so the next band can be the same one, brought from another wavevector."]}, "run_times": {"this_property": ["r²SCAN+rVV10 single point with band energies, 5 runs (16 atoms, 96 k-points, spin-polarised): from 22 s (bands at 24 k-points) to 1.9 min (bands at 320 k-points) on 16 vCPUs (Intel Xeon), summing to 5.4 min.", "BoltzTraP2, band interpolation and Boltzmann transport (16 atoms, 14 bands, 262 irreducible k-points): 4 s on 4 vCPUs (AMD EPYC).", "Together these used 86 vCPU-minutes."]}}